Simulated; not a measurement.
{"formula": "SrZrSiO5", "space_group": "C2/c", "property": "band gap under pressure", "method": {"name": "r²SCAN, from cells of slightly less and more volume with the shape and atoms relaxed, at 0 K", "program": "dft", "known_error": "In our tests of r²SCAN on nine mostly stiff crystals without moments, the gap's dE/d ln V was on average 1.0 eV from the measured one and its dE/dP 7 meV per GPa, though a soft crystal's error per GPa can be many times that."}, "notes": ["The remaining notes are on the crystal's structure and ground state.", "The gap in r²SCAN is typically 20 to 30% too narrow, by our tests."], "structure": {"cell": {"a": 6.883, "b": 9.187, "c": 7.451, "beta": 113.41}, "sites": [["Sr", "4e", 0, 0.3348, 0.25], ["Zr", "4a", 0, 0, 0], ["Si", "4e", 0, 0.683, 0.25], ["O", "4e", 0, 0.078, 0.25], ["O", "8f", 0.0968, 0.2138, 0.6245], ["O", "8f", 0.1792, 0.4264, 0.9017]], "relaxed_in": "r²SCAN", "starting_structure": "a calculated one from the Alexandria database"}, "values": {"gap_slope_with_pressure_meV_per_GPa": 19.2, "gap_slope_with_log_volume_eV": -2.18, "least_direct_gap_slope_with_log_volume_eV": -1.66, "hydrostatic_bulk_modulus_GPa": 113}, "ground_state": {"method": "r²SCAN", "program": "dft", "energy_above_hull_meV_per_atom": 18, "band_gap_eV": 4.94, "magnetic_order": "none"}, "notes_on_the_results": {"notes": ["With 2% less and more volume (steps of 0.02 in ln V), and the shape and atoms relaxed, the pressure changes by +2.35 and −2.19 GPa, which is a bulk modulus of 113 GPa. Each 1% of volume changes a by 0.51%, b by 0.16% and c by 0.44%, and the angles too.", "The r²SCAN gap changes by +40 meV when squeezed and by −47 meV when stretched, so dE/d ln V is −2.18 eV and dE/dP is 19.2 meV per GPa.", "The least direct gap changes by +31 meV when squeezed and by −35 meV when stretched, so its dE/d ln V is −1.66 eV and its dE/dP is 14.6 meV per GPa."]}, "run_times": {"this_property": ["r²SCAN relaxation in a fixed cell, 7 runs (16 atoms, 175 k-points): from 10 s (1 step) to 23 s (5 steps) on 16 vCPUs (AMD EPYC), summing to 2.0 min.", "r²SCAN single point with band energies, 3 runs (16 atoms, 45 k-points, bands at 60 k-points): 8 to 10 s each on 16 vCPUs (AMD EPYC), summing to 26 s.", "Together these used 39 vCPU-minutes."]}}